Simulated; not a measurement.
{"material": "NbN on 3C-SiC(110)", "family": "contacts to silicon carbide", "design": {"semiconductor": "3C-SiC", "face": "(110)", "contact": "NbN"}, "name": "NbN on 3C-SiC(110)", "semiconductor": "3C-SiC", "semiconductor_face": "(110)", "contact": "NbN", "contact_structure": "rock salt", "contact_space_group": "Fm-3m", "spin": "none, so any magnetic order is left out", "terminating_element": null, "segregated_element": null, "method": "Periodic cells of alternating semiconductor and contact, each with two interfaces and its own orientation of the contact, which takes the strain. The learned potential PET-MAD chose each cell's endings and arrangement. Our DFT code then relaxed all but the semiconductor's middle in r²SCAN (PAW, 480 eV). A barrier joins r²SCAN's Fermi level to the bulk's HSE06 band edges through the electrostatic potential in that middle, with spin–orbit coupling in the valence edge. It and the interface energy are means of the cell's two interfaces. The interface energy is against the bulk semiconductor and a bulk supercell of the strained contact that is free to distort, at the chemical potentials given, which are in the middle of any range that is left free, and against the pure element for any added atoms. That supercell has the area in which the cell was searched, and is at least 8 Å thick. The interface energy with no reservoir has each cell at the potentials that favour it least, of those that the two crystals allow. A relaxation has settled once its forces are under 0.12 eV/Å and the next step promises under 0.03 eV, or once they are under 0.35 eV/Å and two steps have gained under 0.03 eV.", "check_against_measurements": {"summary": "This method failed its comparison with measurements on such contacts. Against 8 published barriers of cleanly laid or reacted contacts on bare 6H-SiC, it was 0.39 eV off (root mean square), and 0.18 eV too high on average. Seven more, on oxygen-covered 3C-SiC, were 0.71 eV too low. Over all 15, the difference between two contacts was 0.51 eV off, which is worse than the 0.41 eV of predicting none, and had the right sign in only 12 of 23 pairs that differ by 0.2 eV or more. Most compounds, and interface energies, are unchecked. The calculated gaps are 0.11 to 0.14 eV under the measured ones in Hara's thesis (Kyoto University). So these values are this method's, and aren't known to be a real contact's.", "properties": {}}, "notes": ["with one cell, the barrier is that of the arrangement found, and another search could give a different one", "every interface is clean and at 0 K; the search lets the outer 3 to 4 Å of each crystal mix, which for a reactive metal can take up most or all of the contact, as that may be only 11 Å thick", "the search is short and can miss the lowest arrangement, and the barriers have no image lowering or band bending", "the k-mesh is shifted to leave out the zone's centre, so states at a band's very edge aren't sampled; a negative barrier means that the Fermi level lies in the band, and its size is rough", "VASP supplied the band edges' small steps from the k-mesh to the true extrema, and the spin–orbit shift"], "electron_barrier_eV": 0.4, "hole_barrier_eV": 1.82, "hse06_band_gap_eV": 2.22, "interface_energy_J_per_m2": 1.21, "interface_energy_with_no_reservoir_J_per_m2": 1.21, "values_are": "means over the cells", "cells_without_a_result": 0, "barrier_standard_error_eV": 0.27, "barrier_standard_error_is": "from the 0.27 eV by which such a contact's cells usually scatter", "chemical_potentials_against_the_elements_eV": {"Si": -0.36, "C": -0.36, "Nb": -1.11, "N": -1.11}, "cells": [{"contact_face": "(110)", "contact_strains_percent": [-1.3, -1.3], "area_angstrom2": 26.8, "formula": "C32N16Nb16Si32", "electron_barrier_eV": 0.4, "hole_barrier_eV": 1.82, "interface_energy_J_per_m2": 1.21, "k_mesh": [6, 6, 1], "largest_force_eV_per_angstrom": 0.163, "relaxation_settled": true, "thickest_mixed_layer_angstrom": 0.0, "contact_atoms": 32, "contact_atoms_over_3.6_angstrom_from_the_semiconductors": 20, "structure_from_the_learned_potential": {"lattice_angstrom": [[3.079, 4.354, 0.0], [-3.079, 4.354, 0.0], [-0.011, 0.007, 37.752]], "species": ["Nb", "Nb", "N", "N", "N", "N", "Nb", "Nb", "Nb", "Nb", "N", "N", "C", "C", "Si", "Si", "Si", "Si", "C", "C", "Si", "C", "C", "Si", "C", "C", "Si", "Si", "Si", "C", "Si", "C", "Si", "C", "Si", "C", "Si", "C", "Si", "C", "Si", "C", "Si", "C", "Si", "C", "Si", "C", "Si", "C", "Si", "C", "Si", "C", "Si", "C", "Si", "C", "Si", "C", "Si", "Si", "C", "C", "Si", "Si", "C", "C", "C", "C", "Si", "Si", "Si", "Si", "C", "C", "N", "N", "Nb", "Nb", "Nb", "Nb", "N", "N", "N", "N", "Nb", "Nb", "Nb", "Nb", "N", "N", "Nb", "Nb", "N", "N"], "cartesian_positions_angstrom": [[1.458, 3.714, -16.595], [-1.452, 3.666, -16.579], [-1.545, 5.868, -16.458], [1.535, 5.868, -16.262], [-0.001, 7.976, -15.075], [-0.003, 3.615, -14.952], [-0.09, 5.797, -14.723], [0.078, 1.426, -14.707], [1.562, 3.747, -13.473], [-1.575, 3.796, -13.473], [1.534, 5.879, -13.191], [-1.539, 5.877, -13.087], [-0.005, 3.285, -11.574], [0.006, 7.638, -11.568], [-1.536, 2.155, -11.515], [1.537, 2.184, -11.456], [-3.075, 4.346, -10.028], [-0.003, 4.346, -10.033], [1.539, 5.425, -10.014], [-1.54, 5.43, -9.986], [-1.54, 2.179, -8.468], [0.0, 7.62, -8.476], [-0.001, 3.266, -8.478], [1.539, 2.182, -8.452], [1.538, 5.441, -6.936], [-1.54, 5.442, -6.927], [0.0, 0.0, -6.93], [-0.002, 4.354, -6.93], [-1.54, 6.531, -5.385], [-0.001, 7.62, -5.392], [-1.54, 2.177, -5.388], [-0.0, 3.266, -5.392], [-3.079, 4.354, -3.848], [-1.539, 5.442, -3.848], [0.0, 4.354, -3.848], [1.539, 5.442, -3.848], [-1.539, 6.531, -2.309], [0.0, 7.619, -2.309], [-1.539, 2.177, -2.309], [0.0, 3.265, -2.309], [-3.079, 4.354, -0.77], [-1.539, 5.442, -0.77], [0.0, 4.354, -0.77], [1.539, 5.442, -0.77], [-1.539, 6.531, 0.77], [0.0, 7.619, 0.77], [-1.539, 2.177, 0.77], [0.0, 3.265, 0.77], [-3.079, 4.354, 2.309], [-1.539, 5.442, 2.309], [0.0, 4.354, 2.309], [1.539, 5.442, 2.309], [-1.539, 6.531, 3.848], [0.0, 7.619, 3.848], [-1.539, 2.177, 3.848], [0.0, 3.265, 3.848], [-3.078, 4.353, 5.389], [-1.539, 5.442, 5.391], [0.0, 4.353, 5.385], [1.539, 5.442, 5.391], [-1.539, 2.175, 6.93], [1.538, 2.175, 6.931], [-0.0, 3.263, 6.927], [-0.0, 7.616, 6.935], [-0.0, 4.355, 8.452], [0.0, -0.001, 8.468], [-1.54, 5.44, 8.477], [1.54, 5.44, 8.476], [0.0, 3.249, 9.986], [0.0, 7.599, 10.013], [1.536, 2.165, 10.033], [-1.536, 2.166, 10.029], [-0.002, 4.355, 11.458], [-3.074, 4.329, 11.515], [-1.543, 5.458, 11.573], [1.545, 5.456, 11.567], [-0.002, 3.698, 13.092], [-0.007, 8.056, 13.194], [-0.038, 1.615, 13.476], [0.024, 5.926, 13.475], [-1.468, 3.599, 14.709], [1.448, 3.616, 14.726], [-1.542, 5.787, 14.953], [1.532, 5.793, 15.077], [-0.01, 8.038, 16.266], [-0.012, 3.685, 16.462], [0.086, 1.482, 16.582], [-0.088, 5.887, 16.601], [1.629, 3.555, 17.946], [-1.646, 3.612, 17.939], [1.541, 5.761, 18.099], [-1.556, 5.758, 18.294], [-0.108, 1.432, 19.82], [0.086, 5.734, 19.81], [-0.015, 3.581, 19.463], [-0.002, 7.94, 19.657]]}, "structure_relaxed_in_r2scan": {"lattice_angstrom": [[3.079, 4.354, 0.0], [-3.079, 4.354, 0.0], [0.029, 0.048, 37.67]], "species": ["Nb", "Nb", "N", "N", "N", "N", "Nb", "Nb", "Nb", "Nb", "N", "N", "C", "C", "Si", "Si", "Si", "Si", "C", "C", "Si", "C", "C", "Si", "C", "C", "Si", "Si", "Si", "C", "Si", "C", "Si", "C", "Si", "C", "Si", "C", "Si", "C", "Si", "C", "Si", "C", "Si", "C", "Si", "C", "Si", "C", "Si", "C", "Si", "C", "Si", "C", "Si", "C", "Si", "C", "Si", "Si", "C", "C", "Si", "Si", "C", "C", "C", "C", "Si", "Si", "Si", "Si", "C", "C", "N", "N", "Nb", "Nb", "Nb", "Nb", "N", "N", "N", "N", "Nb", "Nb", "Nb", "Nb", "N", "N", "Nb", "Nb", "N", "N"], "cartesian_positions_angstrom": [[1.49, 3.714, -16.581], [-1.478, 3.672, -16.508], [-1.566, 5.862, -16.416], [1.552, 5.88, -16.253], [-0.012, 7.904, -15.028], [0.024, 3.545, -14.941], [-0.033, 5.739, -14.706], [0.031, 1.35, -14.675], [1.578, 3.766, -13.468], [-1.565, 3.786, -13.475], [1.534, 5.894, -13.161], [-1.531, 5.903, -13.125], [-0.001, 3.278, -11.563], [0.003, 7.644, -11.567], [-1.537, 2.173, -11.491], [1.537, 2.181, -11.469], [-3.082, 4.351, -10.033], [-0.004, 4.343, -10.038], [1.532, 5.427, -10.004], [-1.54, 5.427, -9.994], [-1.543, 2.182, -8.466], [-0.002, 7.625, -8.47], [-0.002, 3.268, -8.473], [1.538, 2.182, -8.46], [1.535, 5.445, -6.93], [-1.54, 5.446, -6.925], [-0.002, 0.004, -6.928], [-0.003, 4.353, -6.931], [-1.54, 6.532, -5.385], [-0.001, 7.618, -5.39], [-1.541, 2.177, -5.387], [-0.001, 3.264, -5.389], [-3.079, 4.354, -3.848], [-1.539, 5.442, -3.848], [0.0, 4.354, -3.848], [1.539, 5.442, -3.848], [-1.539, 6.531, -2.309], [0.0, 7.619, -2.309], [-1.539, 2.177, -2.309], [0.0, 3.265, -2.309], [-3.079, 4.354, -0.77], [-1.539, 5.442, -0.77], [0.0, 4.354, -0.77], [1.539, 5.442, -0.77], [-1.539, 6.531, 0.77], [0.0, 7.619, 0.77], [-1.539, 2.177, 0.77], [0.0, 3.265, 0.77], [-3.079, 4.354, 2.309], [-1.539, 5.442, 2.309], [0.0, 4.354, 2.309], [1.539, 5.442, 2.309], [-1.539, 6.531, 3.848], [0.0, 7.619, 3.848], [-1.539, 2.177, 3.848], [0.0, 3.265, 3.848], [-3.082, 4.354, 5.387], [-1.541, 5.44, 5.388], [-0.002, 4.353, 5.385], [1.536, 5.441, 5.389], [-1.544, 2.174, 6.932], [1.536, 2.172, 6.932], [-0.004, 3.262, 6.922], [-0.005, 7.618, 6.928], [-0.003, 4.354, 8.455], [-0.005, -0.001, 8.468], [-1.544, 5.439, 8.474], [1.536, 5.443, 8.475], [-0.002, 3.25, 9.991], [-0.008, 7.6, 10.01], [1.532, 2.165, 10.036], [-1.543, 2.173, 10.035], [-0.004, 4.366, 11.46], [-3.074, 4.351, 11.494], [-1.54, 5.46, 11.566], [1.542, 5.467, 11.57], [0.007, 3.722, 13.106], [-0.005, 8.073, 13.166], [-0.037, 1.614, 13.479], [0.04, 5.931, 13.474], [-1.498, 3.546, 14.675], [1.489, 3.589, 14.694], [-1.538, 5.75, 14.94], [1.546, 5.747, 15.049], [0.005, 8.018, 16.249], [-0.005, 3.655, 16.462], [0.076, 1.436, 16.576], [-0.063, 5.882, 16.567], [1.663, 3.605, 17.944], [-1.661, 3.692, 17.937], [1.529, 5.827, 18.046], [-1.514, 5.818, 18.231], [-0.087, 1.449, 19.74], [0.118, 5.739, 19.797], [-0.006, 3.582, 19.484], [0.047, 7.94, 19.651]]}}], "notes_on_the_results": {"notes": ["at this strain the contact's ideal crystal is unstable, and distorts in the cell as it does in the bulk; the interface energy is rough, since a thin film needn't distort just as that bulk does, and each 0.03 eV an atom between them is worth about 0.3 J/m², or 24% of the interface energy"]}, "run_times": ["structure search with the learned potential PET-MAD, 3 runs (96 to 184 atoms): 310 to 721 s each on 16 vCPUs (AMD EPYC, Intel Xeon).", "r²SCAN relaxation in our DFT code (96 atoms): 411 s on 16 vCPUs (Intel Xeon).", "r²SCAN single point in our DFT code (96 atoms): 125 s on 16 vCPUs (AMD EPYC).", "relaxation of the strained bulk contact with the learned potential PET-MAD (2 atoms): 20 s on 4 vCPUs (Intel Xeon).", "relaxations of a shaken bulk supercell with the learned potential PET-MAD (24 atoms): 25 s on 16 vCPUs (AMD EPYC).", "r²SCAN relaxation of a bulk supercell of the contact in our DFT code (24 atoms): 69 s on 16 vCPUs (Intel Xeon).", "r²SCAN single point of a bulk supercell of the contact in our DFT code, 2 runs (24 atoms): 21 to 56 s each on 16 vCPUs (AMD EPYC, Intel Xeon).", "r²SCAN single points of the bulk references in our DFT code (2 atoms): 8 s on 16 vCPUs (Intel Xeon)."]}